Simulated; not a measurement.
{"step": "NH3* → NH2* + H*", "covered_by": "CO*, 10 in the cell, or 9.8 a nm²", "face": "Ru(0001)", "about": "Part of a network of reactions for the thermal atomic layer deposition of Ru on itself. The slab was cut from the crystal at rev-vdW-DF2's lattice (a = 2.711, c = 4.276 Å), and is 6.4 Å thick, with its lowest 50% of atoms held. In rev-vdW-DF2's tests of this slab with Cl, CO and an adatom, a finer k-mesh than the energies' moved an energy of adsorption by up to 0.01 eV (0.5%), a wider cell (where the site was the same) by 0.01 eV (0.6%), and more held layers by 0.07 eV (3.3%), where the percentages are of those energies' mean size.", "method": "Plane-wave PAW DFT in our DFT code. rev-vdW-DF2 made the structures and vibrations, from starts that learned potentials proposed, and r²SCAN+rVV10, optB88-vdW and RPBE are single points on those structures. optB88-vdW is close kin to rev-vdW-DF2, so their agreement shows little. RPBE has no dispersion, so it binds large fragments too weakly, to the slab and to each other. A star marks what is adsorbed. Energies are electronic, with no zero-point energy unless they say so. PET-MAD ran with D3 dispersion. The slab is Ru64, with its lowest 32 atoms held, in a cell of 1.02 nm² by 22.5 Å, with a dipole correction. Its k-mesh is 2×2 shifted for structures and 3×3 shifted for energies, which are extrapolated from a Gaussian smearing of 0.2 eV. Each energy had a search for lower electronic states. rev-vdW-DF2's also tested for a magnet, and the other methods have spin only where it found one. In a bond or a structure the slab's atoms are marked (s) and the layer's (l), and z is from the slab's highest atom under the layer alone. Atoms count as bonded within 1.22 times the sum of their covalent radii plus 0.1 Å, and hollows of different stacking aren't told apart. Wavenumbers are with the slab held still, so by the reduced mass the stretch of a bond to one of its atoms is too low, by up to about half where that atom is much the lighter. The layer is held still too, so the stretch of a heavy atom's bond to one of its light atoms can be several times too low. The layer's copies are spectators, and whatever the equation names is added to them. Every structure has that same count, which stay whole on the slab but are arranged anew, and its energy is taken against the layer alone, as its own search arranged it, which needn't be the lowest way. What is added can squeeze the spectators into the rest of a small cell, which can cost more than on a wide face at this coverage. Only a metal atom that is added, bare or in a complex, may bond to spectators, and not if one of its ligands is their like. Any other bond to one counts as another species, and so as another step. Whether such a layer would form, or last at a process's temperature, isn't tested here. Each reactant and product is at its lowest found, in a cell of its own with the whole layer.", "the_layer_alone_in_rev-vdW-DF2": {"copies_by_their_bonds": {"C to 3 Ru": 7, "C to 1 Ru": 3}}, "search": "The learned potential PET-MAD began 18 scans and 40 guesses with the bonds half made, tried tops in 112 further arrangements of the spectators, and refined the lowest. DFT tried 3 of its lowest paths, and a lower one may exist. Moves between sites, of the spectators too, are taken to be faster than the step.", "known_errors": ["Against 15 barriers of small molecules on Ru, Rh, Ir and NiAl, derived from measurements (three are those of functionals that match molecular beams, one of them RPBE), the mean absolute error was 0.41 eV (46% of the mean size) in rev-vdW-DF2, 0.50 (55%) in r²SCAN+rVV10, 0.35 (39%) in optB88-vdW and 0.16 (18%) in RPBE. On average rev-vdW-DF2 put the 7 from the gas 0.56 eV (77%) too low, the 5 splittings on the surface 0.29 eV (31%) too low and the 3 recombinations 0.28 eV (22%) too high. In rev-vdW-DF2, 29 differences between them of over 0.2 eV (0.87 on average) were 58% off, and 86% had the right sign. So rev-vdW-DF2 missed our pass mark (0.2 eV and 25%, with differences under 50% off and 85% right in sign). RPBE met it. Trends between faces are barely tested. No measured case had a halogen, a precursor or a large ligand, or was on Mo or a silicide.", "That check is of clean faces. Among spectators only two values were checked, water's binding among O on Ru and CO's barrier to burning among O on Rh (with 0.44 of a layer, against the measured 0.5), and the mean absolute error was 0.18 eV (20% of the mean size) in rev-vdW-DF2, 0.33 (37%) in r²SCAN+rVV10, 0.18 (21%) in optB88-vdW and 0.27 (30%) in RPBE. These are too few for a pass.", "A lower arrangement may exist. A fragment that is no step's reactant has seldom had such a start.", "Of 161 random states and tops on covered faces, a search twice as long from another seed found one lower by over 0.1 eV for 29 (18%), by 1.12 eV at most, and only a higher one for 25. It found one for 1 of the 2 that had none.", "In 14 random cases with no spin in the narrower cells, VASP's r²SCAN+rVV10 gave the saddles' heights over their two ends within 0.008 eV of this program's on average (1.0% of their mean size), and 0.04 eV at worst."], "outcome": "The top is a saddle that was converged on DFT's forces, with a negative curvature along its mode. DFT relaxations from its two sides gave the structures before and after it. Those could stop at 0.05 eV/Å, so either may be a shelf and no true minimum.", "top_above_the_reactants_eV": {"covered": {"rev-vdW-DF2": 1.71, "r²SCAN+rVV10": 1.79, "optB88-vdW": 1.74, "RPBE": 1.82, "range": "0.11 eV, 6% of their mean size (0.08 eV without RPBE)"}, "clean": {"rev-vdW-DF2": 1.21, "r²SCAN+rVV10": 1.24, "optB88-vdW": 1.27, "RPBE": 1.36}}, "top_above_the_free_molecule_eV": {"covered": {"rev-vdW-DF2": -0.02, "r²SCAN+rVV10": -0.04, "optB88-vdW": 0.06, "RPBE": 1.03, "range": "1.07 eV, 372% of their mean size (0.10 eV without RPBE)", "signs": "differ"}, "clean": {"rev-vdW-DF2": 0.03, "r²SCAN+rVV10": -0.06, "optB88-vdW": 0.1, "RPBE": 0.72}}, "top_above_the_products_eV": {"covered": {"rev-vdW-DF2": 1.22, "r²SCAN+rVV10": 1.33, "optB88-vdW": 1.24, "RPBE": 1.22, "range": "0.11 eV, 9% of their mean size (0.11 eV without RPBE)"}, "clean": {"rev-vdW-DF2": 1.39, "r²SCAN+rVV10": 1.48, "optB88-vdW": 1.39, "RPBE": 1.38}}, "reaction_energy_eV": {"covered": {"rev-vdW-DF2": 0.5, "r²SCAN+rVV10": 0.46, "optB88-vdW": 0.5, "RPBE": 0.6, "range": "0.14 eV, 27% of their mean size (0.04 eV without RPBE)", "signs": "agree"}, "clean": {"rev-vdW-DF2": -0.18, "r²SCAN+rVV10": -0.24, "optB88-vdW": -0.12, "RPBE": -0.01}}, "rise_of_the_top_from_the_clean_face_eV": {"rev-vdW-DF2": -0.05, "r²SCAN+rVV10": 0.02, "optB88-vdW": -0.05, "RPBE": 0.31, "range": "0.36 eV, 335% of their mean size (0.07 eV without RPBE)", "signs": "differ, but only by RPBE's"}, "rates": {"about": "By transition-state theory, at kT/h over the highest in free energy of the top and the two sides, with no tunnelling, diffusion or count of equivalent paths. Where two fragments meet, a constant is per site, and is to be multiplied by both coverages. The adsorbate's atoms vibrate harmonically on a rigid slab, with imaginary modes and those under 50 cm⁻¹ raised to that, which understates the entropy of what is loosely bound. They leave out the layer's own vibrations and the entropy of its arrangements.", "°C": [200, 300, 400], "forward": {"rev-vdW-DF2_zero_point_change_to_the_top_eV": -0.26, "rev-vdW-DF2_prefactor_over_the_top_at_300_°C_per_s": "8.3e+12", "log10_rate_constant_per_s": {"rev-vdW-DF2": [-2.7, 0.1, 2.1], "r²SCAN+rVV10": [-3.5, -0.6, 1.5], "optB88-vdW": [-2.9, -0.1, 1.9], "RPBE": [-3.8, -0.8, 1.3], "range": [1.1, 0.9, 0.8], "range_without_RPBE": [0.8, 0.7, 0.6]}}, "backward": {"rev-vdW-DF2_zero_point_change_to_the_top_eV": -0.08, "rev-vdW-DF2_prefactor_over_the_top_at_300_°C_per_s": "1.5e+13", "log10_rate_constant_per_s": {"rev-vdW-DF2": [1.0, 3.2, 4.7], "r²SCAN+rVV10": [-0.2, 2.2, 3.9], "optB88-vdW": [0.7, 3.0, 4.6], "RPBE": [0.9, 3.1, 4.7], "range": [1.2, 1.0, 0.8], "range_without_RPBE": [1.2, 1.0, 0.8]}}, "from_the_gas": {"about": "Of an ideal gas that is trapped at every collision, and then either leaves or takes this step, on 15 sites a nm². It assumes a free way to where the path begins, which may be a ready hole in the layer, so the real chance may be orders of magnitude lower.", "collisions_per_site_and_s_at_10_Pa": [20000.0, 18000.0, 16000.0], "log10_chance_per_collision_if_the_way_in_is_free": {"rev-vdW-DF2": [-2.0, -2.2, -2.3], "r²SCAN+rVV10": [-1.8, -2.0, -2.1], "optB88-vdW": [-2.8, -2.9, -2.8], "RPBE": [-13.2, -11.4, -10.1], "range": [11.4, 9.4, 8.0], "range_without_RPBE": [1.0, 0.9, 0.7]}}}, "in_rev-vdW-DF2": {"apart": {"NH3*": "N to 1 Ru", "H*": "H to 3 Ru", "NH2*": "N to 2 Ru"}, "along_the_path": {"before": {"eV_against_the_top_on_the_structures_mesh": -1.65, "parting_N1–H2_Å": 1.02, "bonded": "N to 1 Ru"}, "top": {"eV_against_the_top_on_the_structures_mesh": 0.0, "parting_N1–H2_Å": 1.63, "bonded": "N to 1 Ru; H to 2 Ru"}, "after": {"eV_against_the_top_on_the_structures_mesh": -0.59, "parting_N1–H2_Å": 3.0, "bonded": "N to 1 Ru; H to 3 Ru"}}, "at_the_top": {"bonds_to_the_slab_Å": {"N1–Ru(s)": [2.01], "H2–Ru(s)": [1.9, 1.9]}, "own_bonds_Å": {"N1–H3": 1.03, "N1–H4": 1.03}, "bader_charge_e": -0.12, "bader_charges_e": {"N1": -0.97, "H2": -0.01, "H3": 0.42, "H4": 0.42}, "work_function_eV": {"the_layer_alone": 6.91, "with_it": 6.66}, "wavenumbers_cm-1": "1053i 155 273 501 522 674 753 778 990 1511 3300 3404", "to_the_nearest_spectators_Å": ["H3–O(l) 2.08", "H4–O(l) 2.08", "N1–C(l) 3.25"], "structure_Å": "N1 0.00 0.00 1.87; H2 1.31 0.76 1.26; H3 0.46 -0.71 2.46; H4 -0.39 0.75 2.46; Ru(s) -0.49 -0.29 -0.05; Ru(s) 2.21 -0.26 -0.06; Ru(s) 0.88 2.04 -0.06; O(l) 2.20 -1.83 2.58; O(l) -0.50 2.82 2.59; C(l) -0.52 -3.19 1.52"}}, "doubts": ["The barrier to getting through the layer from the gas has no estimate here, and may be what limits this step."], "run_times": ["a search for a fragment's layers with the learned potential PET-MAD (104 atoms): 2,716 s on 16 vCPUs (AMD EPYC).", "anneals by molecular dynamics, and relaxations with a learned potential, and not DFT (84 atoms): 67 s on one shared H100.", "relaxations with a learned potential, and not DFT (84 atoms): 2 s on one shared H100.", "rev-vdW-DF2 relaxation of a slab in our DFT code, 4 runs (84 atoms): 60 to 220 s each on 16 vCPUs (AMD EPYC, Intel Xeon).", "rev-vdW-DF2 single point on a slab in our DFT code, with a search for lower electronic states, 3 runs (84 to 88 atoms): 22 to 291 s each on 16 vCPUs (AMD EPYC).", "a search for a fragment's poses with the learned potential PET-MAD (68 atoms): 71 s on 16 vCPUs (AMD EPYC).", "a search for a step's saddles with the learned potential PET-MAD, 2 runs (68 to 88 atoms): 505 to 1,526 s each on 16 vCPUs (AMD EPYC).", "a search for a fragment's poses among spectators with the learned potential PET-MAD (88 atoms): 401 s on 16 vCPUs (Intel Xeon).", "rev-vdW-DF2 search for a saddle and its ends in our DFT code, with the learned potential PET-MAD choosing the steps (88 atoms): 929 s on 16 vCPUs (AMD EPYC).", "r²SCAN+rVV10 single point on a slab in our DFT code, with a search for lower electronic states, 2 runs (84 to 88 atoms): 137 to 497 s each on 16 vCPUs (AMD EPYC, Intel Xeon).", "optB88-vdW single point on a slab in our DFT code, with a search for lower electronic states, 2 runs (84 to 88 atoms): 42 to 236 s each on 16 vCPUs (AMD EPYC, Intel Xeon).", "RPBE single point on a slab in our DFT code, with a search for lower electronic states, 2 runs (84 to 88 atoms): 32 to 124 s each on 16 vCPUs (AMD EPYC, Intel Xeon).", "rev-vdW-DF2 force constants of an adsorbate by finite differences in our DFT code (88 atoms): 708 s on 16 vCPUs (Intel Xeon)."]}